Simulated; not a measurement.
{"material": "amorphous La₇₃Hf₂₇ oxide", "nominal_atomic_percent": {"Hf": 10.25, "La": 27.7, "O": 62.05}, "how_its_cells_were_made": "The learned potential PET-MAD-S 1.6 cooled 6 melts of about 101 atoms (starting temperature 4000 to 4500 K) at 89 to 99 K/ps, with its pressure corrected to DFT's, to 45% of their starting temperature, and then to 300 K in a few ps. VASP, in r²SCAN+rVV10 without spin, then relaxed each glass's atoms and volume at 0 K. Springs kept the hot anions from pairing. So fast a quench leaves more disorder than a real glass has, and the composition may really crystallise or unmix.", "cell": "Number 5 of 6. One cell's values scatter about the glass's.", "atoms_in_the_cell": {"Hf": 11, "La": 28, "O": 64}, "structure": {"method": "A learned potential's quench, last relaxed in r²SCAN+rVV10 by our DFT code.", "cubic_cell_side_angstrom": 11.824, "positions_angstrom": {"Hf": [[2.42, 4.29, 0.66], [7.84, 9.05, 6.53], [7.39, 4.54, 9.11], [10.97, 9.06, 8.96], [7.34, 1.55, 1.63], [9.29, 8.96, 2.82], [3.74, 4.43, 9.1], [2.43, 10.23, 11.07], [7.91, 7.94, 9.95], [10.89, 5.38, 4.23], [4.86, 4.22, 2.87]], "La": [[9.56, 6.24, 7.17], [1.99, 1.9, 4.34], [11.35, 4.74, 10.26], [2.11, 7.54, 8.79], [7.58, 3.54, 4.94], [1.76, 1.7, 10.28], [3.36, 9.76, 5.3], [4.86, 2.02, 6.8], [0.58, 11.0, 2.21], [9.88, 0.36, 4.67], [11.54, 3.21, 6.91], [9.47, 10.96, 11.65], [6.38, 7.46, 3.64], [11.69, 7.65, 0.27], [5.12, 6.67, 11.25], [3.79, 1.01, 1.44], [5.67, 1.84, 10.47], [0.71, 11.67, 7.52], [6.02, 10.02, 1.09], [8.32, 0.61, 8.05], [11.77, 8.69, 5.37], [3.03, 7.51, 2.21], [8.35, 5.26, 1.23], [5.3, 10.08, 9.0], [10.86, 2.64, 1.71], [2.33, 5.84, 5.37], [6.38, 11.42, 4.56], [5.44, 6.57, 6.94]], "O": [[1.91, 8.02, 4.21], [7.1, 1.64, 6.17], [4.22, 5.95, 3.92], [11.71, 1.32, 3.54], [10.61, 10.17, 3.91], [4.41, 6.43, 8.99], [5.53, 4.28, 10.07], [7.62, 7.07, 5.8], [9.74, 4.45, 5.63], [5.8, 2.79, 1.51], [0.68, 9.21, 7.65], [2.27, 11.36, 9.33], [9.43, 4.64, 8.81], [7.57, 2.58, 9.35], [11.79, 6.29, 6.01], [4.99, 3.08, 4.53], [1.16, 10.82, 5.47], [8.07, 7.52, 2.08], [10.77, 0.44, 0.98], [5.95, 0.38, 8.65], [9.67, 8.59, 10.57], [9.78, 4.39, 2.95], [7.48, 6.75, 8.41], [5.8, 9.09, 6.7], [3.19, 7.68, 6.71], [4.39, 11.14, 11.47], [2.93, 3.28, 2.41], [0.69, 3.3, 0.17], [1.79, 0.11, 0.26], [3.43, 4.69, 7.14], [8.18, 1.52, 3.49], [1.56, 1.9, 6.58], [0.7, 4.23, 4.37], [4.18, 5.3, 1.13], [1.5, 6.07, 1.15], [8.25, 10.4, 1.81], [7.65, 9.56, 8.63], [9.81, 8.58, 7.22], [10.38, 5.67, 0.25], [10.41, 1.24, 6.76], [4.98, 9.49, 3.7], [11.51, 6.9, 9.18], [3.42, 2.71, 11.55], [3.79, 2.43, 8.9], [10.51, 7.31, 3.66], [5.85, 0.22, 2.37], [6.63, 4.42, 7.26], [7.88, 9.27, 4.36], [0.13, 2.8, 9.07], [6.39, 8.77, 10.84], [5.17, 7.87, 1.43], [3.55, 8.72, 10.21], [8.67, 2.87, 0.87], [6.73, 4.98, 3.16], [4.43, 0.03, 5.75], [1.89, 9.22, 1.02], [10.51, 11.0, 9.1], [0.73, 9.14, 10.37], [10.68, 9.35, 1.32], [8.28, 11.01, 6.2], [2.26, 5.05, 10.29], [7.32, 0.42, 11.75], [2.58, 0.09, 3.08], [7.46, 6.08, 10.87]]}}, "density": {"method": "The volume that VASP's r²SCAN+rVV10 gave after the learned potential's quench.", "known_error": "It was 4% from the measured density (root mean square) in 45 oxide glasses and dense films.", "g_per_cm3": 6.91}, "thermal_conductivity": {"method": "Calculated by the harmonic theory of Allen and Feldman, in r²SCAN+rVV10 without spin, by our plane-wave PAW DFT code. That relaxed the cell's atoms again at its volume, to 0.003 eV/Å, and found its force constants by perturbation theory, at 500 eV and Γ. They were interpolated to 4×4×4 wavevectors, with the long-ranged forces of the Born charges. A mode's diffusivity sums its couplings to the others by the heat flux, and we gave that sum's delta function a Gaussian's standard deviation of 0.82 meV, which is four spacings of the lower half of the modes. The modes have Bose–Einstein statistics, and the structure is frozen at every temperature. Anharmonicity, the long free paths of sound waves, any electrons' heat and a film's interfaces are left out.", "known_error": "It usually reads low, and it failed its check on films. For about 55 bulk oxide glasses at room temperature, it gave a median 0.8 of the measured value, and 0.65 to 1.1 for eight in ten. About a quarter of those were measured as diffusivities, which we multiplied by our own heat capacities. For 19 oxide and nitride films the median was 0.8 too, but that range was 0.5 to 1.6, and it predicted the changes between one laboratory's films no better than assuming none. In–Zn and In–Ga–Zn oxides read 0.45 to 0.75, and no oxide of Hf or Zr could be checked. Other temperatures are nearly unchecked, and the cold values can be much lower still, as Si₃N₄'s was at 100 K.", "cautions": ["Some of these results are doubtful; see the notes after them."], "at_300_k_w_per_m_k": 0.725, "along_x_y_and_z_at_300_k_w_per_m_k": [0.741, 0.732, 0.703], "by_temperature_w_per_m_k": {"100 K": 0.42, "150 K": 0.548, "200 K": 0.633, "250 K": 0.688, "300 K": 0.725, "400 K": 0.769, "500 K": 0.791, "600 K": 0.805}, "notes_on_the_results": {"cautions": ["In this cell, the Bragg reflections are near or over our limit for a glass, so there may be some crystalline order."]}}, "dielectric_response": {"method": "Perturbation theory in r²SCAN+rVV10 by our DFT code, on a shifted 2×2×2 mesh, with the ions' part from the harmonic modes at Γ. One soft mode can dominate that part in a cell.", "known_error": "These weren't themselves checked against measurements. In 356 oxide cells both constants were a median 2% above those of a method in VASP, whose static constant erred by about 25% against measured oxides. That one was 1.6 to 1.8 times too high for five of nine films with much La or Zr, and only 0.4 to 0.6 of the four highest measured constants, those of Nb₂O₅, SrTa₂O₆, LaLuO₃ and a bismuth borate.", "electronic_dielectric_constant": 4.23, "static_dielectric_constant": 23.9, "mean_born_charges_e": {"Hf": 4.71, "La": 4.1, "O": -2.6}}, "run_times": ["r²SCAN+rVV10 relaxation, perturbation theory with a field and Allen–Feldman sums in our DFT code (103 atoms): 1,033 s on 16 vCPUs (AMD EPYC)."]}